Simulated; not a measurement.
{"formula": "RbTl3Cr2Cl9", "space_group": "P-3m1", "property": "band gap", "method": {"name": "HSE06, without phonons or spin–orbit coupling, but for the values that name the coupling", "program": "dft", "known_error": "In our tests on 44 magnetic insulators of 3d metals, HSE06 missed the measured gap, mostly an edge of absorption, by 0.7 eV on average, and was usually too wide."}, "notes": ["HSE06 can hold up moments and open a false gap in a compound that is really a metal, as many with one d electron or a mixed valence are.", "That is with the moments along c, and is only an estimate, since a magnet's band edges may be other states in the two methods.", "The remaining notes are on the crystal's structure and ground state.", "r²SCAN+U+rVV10 can choose the wrong magnetic order, or give one to a crystal that really has none."], "caution": "The crystal's structure or ground state is in some doubt; see the notes after the results.", "values": {"band_gap_eV": 0.5, "gap_type": "direct", "valence_top_at": "L", "conduction_bottom_at": "L", "least_direct_gap_eV": 0.5, "band_gap_with_spin_orbit_eV": 0.5, "sizes_of_the_largest_moments_within_atomic_spheres_μB": {"Cr": 3.09}}, "structure": {"cell": {"a": 6.937, "c": 10.396}, "sites": [["Rb", "1a", 0, 0, 0], ["Tl", "1b", 0, 0, 0.5], ["Tl", "2d", "1/3", "2/3", 0.2533], ["Cr", "2d", "1/3", "2/3", 0.6449], ["Cl", "3f", 0.5, 0, 0.5], ["Cl", "6i", 0.1694, 0.8306, 0.766]], "relaxed_in": "r²SCAN+U+rVV10 (U = 1 eV on Cr)", "starting_structure": "a calculated one from the Alexandria database"}, "ground_state": {"method": "r²SCAN+U+rVV10", "program": "dft", "energy_above_hull_meV_per_atom": 65, "band_gap_eV": 0.29, "band_gap_with_spin_orbit_eV": 0.29, "magnetic_order": "ferromagnetic", "kind_of_order_is_decided_in_this_method": false}, "notes_on_the_results": {"notes": ["Both edges belong to the majority spin.", "Spin–orbit coupling doesn't change the gap in r²SCAN+U+rVV10 on this structure, and so is taken not to change HSE06's.", "The coupling changes the ground state's gap by at most a third, and on average narrows its direct gaps by under a third of the least one, so the bands are taken not to be inverted by it.", "The remaining notes are on the crystal's structure and ground state.", "The magnetic order is undecided, since the lowest states are too close to rank with confidence.", "In its magnetic order, a distortion strains the crystal by up to 1.1% and shifts atoms by up to 0.06 Å, which is averaged out in the structure that is given."]}, "run_times": {"this_property": ["HSE06 single point with band energies, 2 runs (15 atoms, 18 k-points, spin-polarised): 57 s (bands at 7 k-points) and 64 s (bands at 5 k-points) on 16 vCPUs (Intel Xeon).", "PBEsol+U single point (15 atoms, 9 k-points, spin-polarised): 12 s on 4 vCPUs (Intel Xeon).", "HSE06 single point (15 atoms, 18 k-points, spin-polarised): 40 s on 16 vCPUs (Intel Xeon).", "Together these used 44 vCPU-minutes."]}}